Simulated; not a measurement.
{"formula": "MnPdSi", "space_group": "Pnma", "property": "electric field gradients and quadrupole couplings", "method": {"name": "r²SCAN", "program": "our DFT code", "known_error": "In our tests on 74 crystals, none a known magnet or with a U, 83 quadrupole couplings lay typically 10% from the measured ones, but small ones can be far off, and in four salts with nearly degenerate d orbitals Fe's Mössbauer splittings were mostly 1.6 to 3 times too large."}, "notes": ["The gradients are for atoms at rest. Vzz is the tensor's principal value of largest size. A coupling is the size of eQVzz/h, for the isotope's tabulated quadrupole moment Q (Stone, IAEA, INDC(NDS)-0833, 2021).", "The gradient at Pd is what is left of large parts that cancel. In our repeats of gradients over 0.3 × 10²¹ V/m² that passed our other checks, our DFT code's and VASP's sizes differed by over a quarter at 3 of 36 sites of Pd and 12 of 55 of Pt.", "The gradients are those of the magnetic state, whose order, uneven filling of the orbitals or slight distortion can give a site a gradient or an asymmetry that the structure's symmetry forbids. Where it makes a site's atoms differ, the largest is given. An NQR line leaves out the hyperfine field of that order, which would split it.", "The remaining notes are on the crystal's structure and ground state.", "r²SCAN can give a metal moments that are too large, or that the real one lacks, and can choose the wrong order.", "r²SCAN's large moments on Mn made several metals' volumes over 5% too large in our tests."], "caution": "Some of these results are doubtful; see the notes after them.", "structure": {"cell": {"a": 6.228, "b": 3.709, "c": 7.344}, "sites": [["Mn", "4c", 0.0311, 0.25, 0.169], ["Pd", "4c", 0.1493, 0.25, 0.5651], ["Si", "4c", 0.2542, 0.25, 0.8727]], "relaxed_in": "r²SCAN", "starting_structure": "a calculated one from the Alexandria database"}, "values": {"sites": {"Mn": {"Vzz_1e21_V_per_m2": -0.98, "asymmetry": 0.24, "Vzz_axis": "at 52° to its shortest bond (to Si)", "isotope": "55Mn", "quadrupole_coupling_size_MHz": 7.82, "highest_NQR_line_MHz": 2.32}, "Pd": {"Vzz_1e21_V_per_m2": -1.41, "asymmetry": 0.41, "isotope": "105Pd", "quadrupole_coupling_size_MHz": 22.5, "highest_NQR_line_MHz": 6.54}, "Si": {"Vzz_1e21_V_per_m2": 0.97, "asymmetry": 0.07}}}, "ground_state": {"method": "r²SCAN", "program": "our DFT code", "energy_above_hull_meV_per_atom": 10, "magnetic_order": "ferromagnetic"}, "notes_on_the_results": {"notes": ["By Löwdin's projections, Mn's d orbitals hold 5.66 electrons, and dxy + dx²−y² − (dxz + dyz)/2 − dz² is −0.06, with z along the axis of Vzz. These counts move charge from anions to cations, so they compare only between sites with like neighbours, and to about 0.03 electron. A positive imbalance makes Vzz more positive, but uneven p orbitals, which aren't counted, often outweigh it.", "At Pd and Si, a coarser mesh of k-points may change the gradient by up to a quarter, or by 0.04 × 10²¹ V/m² where it is small."]}, "run_times": {"this_property": ["Our DFT code, r²SCAN single point with electric field gradients, 2 runs (12 atoms, spin-polarised): 34 s (500 k-points) and 74 s (1,120 k-points) on 16 vCPUs (AMD EPYC).", "Our DFT code, r²SCAN single point (12 atoms, 500 k-points, spin-polarised): 37 s on 16 vCPUs (AMD EPYC).", "Together these used 39 vCPU-minutes."]}}